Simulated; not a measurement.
{"formula": "C16H36Ag2N8O8", "space_group": "P-1", "property": "orbital make-up of the electronic states", "method": {"name": "r²SCAN+rVV10, with Löwdin's projections of the states", "program": "our DFT code", "known_error": "In our tests on 61 crystals, our DFT code and VASP agreed within 0.05 eV on a centre and 1 point on a share nine times in ten, but another choice of orbitals often changes a share by 10 to 60% of itself, and typically moves a centre by 0.1 eV, or by 0.3 for an early metal's d and 0.7 for a metal's p."}, "notes": ["Our DFT code projects the states on free atoms' orbitals, made orthogonal by Löwdin's method, and our own script averages over energy, so counts and shares are approximate.", "A shell's centre is the mean energy of the middle 80% of its filled states, over all its element's atoms, and its marks are the means around their 10% and 90% points. Its count includes its share of the bonds, so a formally empty shell has one too.", "What a shell has below the lowest energy that is counted, as in the 2s bands of N, O and F, is left out, so its count can be short.", "Energies are from the valence-band top, and states are counted down to −12 eV. A shell may have gaps between its marks, so its centre is a mean and needn't be a level. Weight in a distant band can pull a mark far out, and the centre too.", "The shares of the highest filled and the lowest empty state are means over any states that are degenerate with them. Those within 0.3 eV can differ, since a flatter band nearby can outweigh that state.", "The remaining notes are on the crystal's structure and ground state.", "r²SCAN+rVV10 puts Cu's and Ag's filled d levels too high, so such a compound's gap is typically 0.6 to 1.1 eV too narrow, and can close."], "caution": "Some of these results are doubtful; see the notes after them.", "values": {"filled_shells": {"Ag 4d": {"electrons_per_atom": 9.9, "centre_eV": -1.84, "lower_mark_eV": -3.3, "upper_mark_eV": -0.4}, "C 2p": {"electrons_per_atom": 2.5, "centre_eV": -5.87, "lower_mark_eV": -8.1, "upper_mark_eV": -3.8}, "O 2p": {"electrons_per_atom": 4.9, "centre_eV": -4.05, "lower_mark_eV": -8.0, "upper_mark_eV": -1.5}, "N 2p": {"electrons_per_atom": 3.2, "centre_eV": -4.2, "lower_mark_eV": -7.6, "upper_mark_eV": -0.4}, "H 1s": {"electrons_per_atom": 0.6, "centre_eV": -5.87, "lower_mark_eV": -8.7, "upper_mark_eV": -3.6}}, "shares_within_0.3_eV_of_the_valence_band_top_percent": {"Ag 4d": 39, "N 2p": 38, "O 2p": 12, "H 1s": 3, "C 2p": 2, "the rest": 6}, "shares_within_0.3_eV_of_the_conduction_band_bottom_percent": {"O 2p": 9, "C 2p": 8, "H 1s": 7, "N 2p": 4, "Ag 4d": 2, "the rest": 70}, "shares_of_the_highest_filled_state_percent": {"Ag 4d": 44, "N 2p": 38, "O 2p": 8, "H 1s": 2, "C 2p": 2, "the rest": 5}, "shares_of_the_lowest_empty_state_percent": {"H 1s": 17, "O 2p": 6, "C 2p": 4, "N 2p": 3, "Ag 4d": 2, "the rest": 68}}, "structure": {"cell": {"a": 6.529, "b": 9.091, "c": 9.974, "alpha": 74.03, "beta": 79.48, "gamma": 86.37}, "sites": [["Ag", "2i", 0.133, 0.0617, 0.3706], ["C", "2i", 0.0436, 0.7186, 0.445], ["C", "2i", 0.0645, 0.5546, 0.436], ["C", "2i", 0.1184, 0.9295, 0.8692], ["C", "2i", 0.1544, 0.6945, 0.8005], ["C", "2i", 0.273, 0.7108, 1.0091], ["C", "2i", 0.3637, 0.9089, 0.6637], ["C", "2i", 0.4817, 0.9238, 0.8737], ["C", "2i", 0.4814, 0.3113, 0.1953], ["O", "2i", 0.1355, 0.2324, 0.5137], ["O", "2i", 0.206, 0.7986, 0.4108], ["O", "2i", 0.2317, 0.3297, 0.9061], ["O", "2i", 0.4157, 0.3336, 0.6416], ["N", "2i", 0.1543, 0.863, 0.7457], ["N", "2i", 0.2773, 0.8781, 0.958], ["N", "2i", 0.3142, 0.6392, 0.8896], ["N", "2i", 0.472, 0.1427, 0.2494], ["H", "2i", 0.0019, 0.6595, 0.8639], ["H", "2i", 0.0344, 0.1063, 0.0688], ["H", "2i", 0.0091, 0.5521, 0.3392], ["H", "2i", 0.1215, 0.0542, 0.8287], ["H", "2i", 0.1189, 0.6762, 0.0697], ["H", "2i", 0.1852, 0.6445, 0.7106], ["H", "2i", 0.2283, 0.5202, 0.4249], ["H", "2i", 0.2675, 0.4316, 0.9097], ["H", "2i", 0.2997, 0.3243, 0.8108], ["H", "2i", 0.3281, 0.3019, 0.585], ["H", "2i", 0.3652, 0.0333, 0.6254], ["H", "2i", 0.3936, 0.6723, 0.0742], ["H", "2i", 0.3923, 0.8583, 0.5745], ["H", "2i", 0.3626, 0.3499, 0.1287], ["H", "2i", 0.399, 0.1168, 0.0606], ["H", "2i", 0.446, 0.7131, 0.3779], ["H", "2i", 0.4507, 0.3609, 0.2854], ["H", "2i", 0.4872, 0.0484, 0.8334]], "relaxed_in": "r²SCAN+rVV10", "starting_structure": "a measured one from the Crystallography Open Database"}, "ground_state": {"method": "r²SCAN+rVV10", "program": "our DFT code", "energy_above_hull_meV_per_atom": 182, "magnetic_order": "none"}, "notes_on_the_results": {"notes": ["The rest of the states lies in shells that aren't named, such as most elements' outer s, or in no orbital, as between the atoms. At the conduction-band bottom it is so large that the named shells are a poor description. Most metals' empty p shells aren't projected on, so their neighbours' counts and shares take in part of that weight.", "The remaining notes are on the crystal's structure and ground state.", "Its volume ends 8% smaller than in the measured structure from which it began. The calculation leaves out thermal and zero-point expansion."]}, "run_times": {"this_property": ["Our DFT code, r²SCAN+rVV10 single point with density of states (70 atoms, 36 k-points, 378-point k-mesh for the density of states): 2.3 min on 16 vCPUs (AMD EPYC)."]}}